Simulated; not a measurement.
{"series": "Responses to fields and strains: HfO2 with 2n Y on cation sites, n Si on cation sites and n anion vacancies, in a cell of 32 formula units, stress-free", "what_changes": "the number n", "about": "These values are gathered from the members' own records, and the series may have further members that aren't given here. A pair of members is compared in the methods that have both. The methods disagree on it if two put it in opposite orders, each by more than any stated margin, and it's otherwise too close to tell if one is within that margin. Signs are counted likewise. A percentage is null where the mean size is within the margin. Agreement between methods doesn't show that they're right.", "quantities": [{"quantity": "the polar phase's mean static permittivity", "methods_and_checks": ["DFT, for one domain at 0 K, from structures that the learned potential PET-MAD proposed. Each functional has its own relaxations. Against measurements, the static permittivity of stress-free cells in r²SCAN+rVV10 had errors of −31 to +145% (8 values) in HfO2 and its alloys and −11 to +27% (6 values) in ZrO2 and its alloys."], "members": [{"member": "n = 0 (Hf32O64)", "r²SCAN+rVV10": 20.9, "r²SCAN": 21.6, "PBEsol": 22.3, "LDA": 21.1, "HSE06": 20.8}, {"member": "n = 1 (Hf29Y2SiO63)", "r²SCAN+rVV10": 21.5, "r²SCAN": 21.9, "PBEsol": 22.7, "LDA": 22.1, "HSE06": 21.0}, {"member": "n = 2 (Hf26Y4Si2O62)", "note": "In r²SCAN+rVV10, r²SCAN, PBEsol and HSE06 the polar cell lies 26 to 41% of the way from the pure phase to the tetragonal phase, so its piezoelectric constants can be far from an undistorted one's.", "r²SCAN+rVV10": 25.8, "r²SCAN": 30.9, "PBEsol": 27.4, "LDA": 24.6, "HSE06": 30.7}], "agreement": {"margin": 0.2, "all methods": {"on_each_member's_sign": {"agree": 3, "disagree": 0}, "on_each_pair's_order": {"agree": 2, "disagree": 0, "too_close_to_tell": 1}}, "r²SCAN against r²SCAN+rVV10": {"on_each_member's_sign": {"agree": 3, "disagree": 0}, "on_each_pair's_order": {"agree": 3, "disagree": 0}, "mean_difference": 2.07, "mean_absolute_difference_as_percent_of_the_mean_size": 9.1, "mean_absolute_difference_in_changes_between_members_as_percent_of_their_mean_size": 95.9}, "PBEsol against r²SCAN+rVV10": {"on_each_member's_sign": {"agree": 3, "disagree": 0}, "on_each_pair's_order": {"agree": 3, "disagree": 0}, "mean_difference": 1.4, "mean_absolute_difference_as_percent_of_the_mean_size": 6.2, "mean_absolute_difference_in_changes_between_members_as_percent_of_their_mean_size": 8.2}, "LDA against r²SCAN+rVV10": {"on_each_member's_sign": {"agree": 3, "disagree": 0}, "on_each_pair's_order": {"agree": 3, "disagree": 0}, "mean_difference": -0.133, "mean_absolute_difference_as_percent_of_the_mean_size": 2.9, "mean_absolute_difference_in_changes_between_members_as_percent_of_their_mean_size": 36.7}, "HSE06 against r²SCAN+rVV10": {"on_each_member's_sign": {"agree": 3, "disagree": 0}, "on_each_pair's_order": {"agree": 2, "disagree": 0, "too_close_to_tell": 1}, "mean_difference": 1.43, "mean_absolute_difference_as_percent_of_the_mean_size": 8.1, "mean_absolute_difference_in_changes_between_members_as_percent_of_their_mean_size": 110.2}}}, {"quantity": "the polar phase's e33, in C/m²", "methods_and_checks": ["DFT, for one domain at 0 K, from structures that the learned potential PET-MAD proposed. Each functional has its own relaxations. Signs are for an axis along the polarisation, as counted from the fluorite structure. This quantity wasn't checked against measurements in HfO2 or ZrO2."], "members": [{"member": "n = 0 (Hf32O64)", "r²SCAN+rVV10": -1.4, "r²SCAN": -1.27, "PBEsol": -1.34, "LDA": -1.47, "HSE06": -1.3}, {"member": "n = 1 (Hf29Y2SiO63)", "r²SCAN+rVV10": -0.85, "r²SCAN": -0.83, "PBEsol": -0.83, "LDA": -0.83, "HSE06": -0.88}, {"member": "n = 2 (Hf26Y4Si2O62)", "note": "In r²SCAN+rVV10, r²SCAN, PBEsol and HSE06 the polar cell lies 26 to 41% of the way from the pure phase to the tetragonal phase, so its piezoelectric constants can be far from an undistorted one's.", "r²SCAN": -2.37, "PBEsol": -1.66, "LDA": -1.41, "HSE06": -1.41}]}, {"quantity": "the polar phase's d33 with its plane clamped, in pm/V", "methods_and_checks": ["DFT, for one domain at 0 K, from structures that the learned potential PET-MAD proposed. Each functional has its own relaxations. Signs are for an axis along the polarisation, as counted from the fluorite structure. This quantity wasn't checked against measurements in HfO2 or ZrO2."], "members": [{"member": "n = 0 (Hf32O64)", "r²SCAN+rVV10": -3.42, "r²SCAN": -3.1, "PBEsol": -3.42, "LDA": -3.64, "HSE06": -3.11}, {"member": "n = 1 (Hf29Y2SiO63)", "r²SCAN+rVV10": -2.06, "r²SCAN": -2.04, "PBEsol": -2.12, "LDA": -1.9, "HSE06": -2.16}, {"member": "n = 2 (Hf26Y4Si2O62)", "note": "In r²SCAN+rVV10, r²SCAN, PBEsol and HSE06 the polar cell lies 26 to 41% of the way from the pure phase to the tetragonal phase, so its piezoelectric constants can be far from an undistorted one's.", "r²SCAN": -7.99, "PBEsol": -5.36, "LDA": -4.2, "HSE06": -4.34}]}, {"quantity": "the tetragonal phase's mean static permittivity", "methods_and_checks": ["DFT, for one domain at 0 K, from structures that the learned potential PET-MAD proposed. Each functional has its own relaxations. Against measurements, the static permittivity of stress-free cells in r²SCAN+rVV10 had errors of −31 to +145% (8 values) in HfO2 and its alloys and −11 to +27% (6 values) in ZrO2 and its alloys."], "members": [{"member": "n = 0 (Hf32O64)", "r²SCAN+rVV10": 79.6, "r²SCAN": 122.1, "PBEsol": 85.4, "LDA": 56.2, "HSE06": 81.3}, {"member": "n = 1 (Hf29Y2SiO63)", "note": "In r²SCAN and HSE06 the tetragonal cell has distorted with the cell's own period, and only 43 to 47% of the Hf and Zr that could have eight bonds keep them. That can halve its permittivity. The other methods are in a less distorted form. The tetragonal phase's atoms moved further after its cell was relaxed, which leaves a stress of 1.8 GPa in r²SCAN.", "r²SCAN+rVV10": 38.6, "r²SCAN": 33.1, "PBEsol": 41.2, "LDA": 34.6, "HSE06": 29.2}, {"member": "n = 2 (Hf26Y4Si2O62)", "note": "In every method the tetragonal cell has distorted with the cell's own period, and only 51 to 72% of the Hf and Zr that could have eight bonds keep them. That can halve its permittivity. In r²SCAN+rVV10 the tetragonal cell would deform if it were wholly free, so its permittivity is only that of a held cell. The other methods weren't tested for that.", "PBEsol": 29.8, "LDA": 27.9, "HSE06": 28.2}]}, {"quantity": "the monoclinic phase's mean static permittivity", "methods_and_checks": ["DFT, for one domain at 0 K, from structures that the learned potential PET-MAD proposed. Each functional has its own relaxations. Against measurements, the static permittivity of stress-free cells in r²SCAN+rVV10 had errors of −31 to +145% (8 values) in HfO2 and its alloys and −11 to +27% (6 values) in ZrO2 and its alloys."], "members": [{"member": "n = 0 (Hf32O64)", "r²SCAN+rVV10": 17.3, "r²SCAN": 17.6, "PBEsol": 18.2, "LDA": 17.5, "HSE06": 17.0}, {"member": "n = 1 (Hf29Y2SiO63)", "r²SCAN+rVV10": 17.1, "r²SCAN": 17.5, "PBEsol": 18.1, "LDA": 17.3, "HSE06": 16.9}, {"member": "n = 2 (Hf26Y4Si2O62)", "r²SCAN+rVV10": 16.3, "r²SCAN": 16.7, "PBEsol": 17.2, "LDA": 16.4, "HSE06": 16.2}], "agreement": {"margin": 0.2, "all methods": {"on_each_member's_sign": {"agree": 3, "disagree": 0}, "on_each_pair's_order": {"agree": 2, "disagree": 0, "too_close_to_tell": 1}}, "r²SCAN against r²SCAN+rVV10": {"on_each_member's_sign": {"agree": 3, "disagree": 0}, "on_each_pair's_order": {"agree": 2, "disagree": 0, "too_close_to_tell": 1}, "mean_difference": 0.367, "mean_absolute_difference_as_percent_of_the_mean_size": 2.2, "mean_absolute_difference_in_changes_between_members_as_percent_of_their_mean_size": 10.0}, "PBEsol against r²SCAN+rVV10": {"on_each_member's_sign": {"agree": 3, "disagree": 0}, "on_each_pair's_order": {"agree": 2, "disagree": 0, "too_close_to_tell": 1}, "mean_difference": 0.933, "mean_absolute_difference_as_percent_of_the_mean_size": 5.5, "mean_absolute_difference_in_changes_between_members_as_percent_of_their_mean_size": 10.0}, "LDA against r²SCAN+rVV10": {"on_each_member's_sign": {"agree": 3, "disagree": 0}, "on_each_pair's_order": {"agree": 2, "disagree": 0, "too_close_to_tell": 1}, "mean_difference": 0.167, "mean_absolute_difference_as_percent_of_the_mean_size": 1.0, "mean_absolute_difference_in_changes_between_members_as_percent_of_their_mean_size": 10.0}, "HSE06 against r²SCAN+rVV10": {"on_each_member's_sign": {"agree": 3, "disagree": 0}, "on_each_pair's_order": {"agree": 2, "disagree": 0, "too_close_to_tell": 1}, "mean_difference": -0.2, "mean_absolute_difference_as_percent_of_the_mean_size": 1.2, "mean_absolute_difference_in_changes_between_members_as_percent_of_their_mean_size": 20.0}}}]}